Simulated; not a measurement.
{"formula": "ThRu3Si2", "space_group": "P6/mmm", "property": "relaxed structure and formation energy", "method": {"name": "r²SCAN", "program": "our DFT code", "known_error": "On alloys and other crystals with few anions or none in our tests, it missed measured formation enthalpies by 0.05 eV per atom and volumes by 1.5% on average. Its competing phases and elements may have used one too. Put on one zero, their energies agreed within 0.13 meV per atom in nine of ten, but about one magnetic run in fifty ended in another state."}, "notes": ["A learned potential took the relaxation's first steps, and DFT finished it. No distortion of lower symmetry was looked for, except any that an order of spins or orbitals brings, so the crystal may be unstable against one.", "The values with spin–orbit coupling rest on a further run, with no atom moved. All the others leave it out. In our tests on ThN and ThTe, the coupling raised the formation energy by 0.01 eV per atom in our DFT code, but by 0.06 and 0.03 in VASP.", "The hull is built from a list of measured and predicted phases of these elements, in the same method. Most of those were relaxed by a learned potential and then loosely by DFT, which in a few left the potential's cell as it was.", "In our tests the cohesive energies of 22 transition metals missed by 0.4 eV per atom on average, and a compound carries its elements' errors in proportion.", "In our tests the cohesive energies of Th to Cm missed by up to 1 eV per atom.", "The states at the Fermi level are averaged over about 0.1 eV.", "The formation energy is relative to fcc Th, hcp Ru and diamond Si.", "Our list of phases has no other structure of this formula, so none was compared.", "Thorium has no stable isotope, so this crystal is radioactive."], "structure": {"cell": {"a": 5.635, "c": 3.57}, "sites": [["Th", "1a", 0, 0, 0], ["Ru", "3g", 0.5, 0, 0.5], ["Si", "2c", "1/3", "2/3", 0]], "relaxed_in": "r²SCAN", "before_relaxation": {"source": "a calculated one from the Materials Project", "space_group": "P6/mmm", "cell": {"a": 5.645, "c": 3.622}, "sites": [["Th", "1a", 0, 0, 0], ["Ru", "3g", 0.5, 0, 0.5], ["Si", "2c", "1/3", "2/3", 0]]}}, "values": {"formation_energy_eV_per_atom": -0.771, "energy_above_hull_meV_per_atom": 56, "cohesive_energy_eV_per_atom": 6.47, "band_gap_eV": 0.0, "states_at_fermi_level_per_eV_per_atom": 0.52, "unenhanced_sommerfeld_coefficient_mJ_per_K2_per_mol_of_atoms": 1.22, "density_g_per_cm3": 10.0, "volume_Å3_per_atom": 16.36, "magnetic_order": "none", "formation_energy_with_spin_orbit_eV_per_atom": -0.775, "band_gap_with_spin_orbit_eV": 0.0, "states_at_fermi_level_with_spin_orbit_per_eV_per_atom": 0.52, "dimensions_of_bonding": 3, "is_polar": false, "nearest_neighbours_Å": {"Ru–Si": 2.42, "Th–Si": 3.25}, "neighbours": {"Th": "6 Si at 3.25 Å, 12 Ru at 3.34 Å and 2 Th at 3.57 Å", "Ru": "4 Si at 2.42 Å, 4 Ru at 2.82 Å and 4 Th at 3.34 Å", "Si": "6 Ru at 2.42 Å, 3 Si at 3.25 Å and 3 Th at 3.25 Å"}, "lowest_mixture_of_other_formulas": [{"formula": "ThRu2Si2", "space_group": "I4/mmm", "share_of_atoms": 0.833, "formation_energy_eV_per_atom": -0.992, "structure_is_from": "the Materials Project"}, {"formula": "Ru", "share_of_atoms": 0.167}], "energy_above_that_mixture_meV_per_atom": 56}, "notes_on_the_results": {"notes": ["The relaxed crystal is itself among the listed phases, one from the Materials Project, and the Materials Project or the COD lists a sample in its space group.", "No lower state came from starting with parallel or opposed spins."]}, "run_times": {"relaxation_and_ground_state": ["Our DFT code, r²SCAN single point, 12 runs: from 5 s (6 atoms, 112 k-points, spin-polarised) to 57 s (12 atoms, 240 k-points, spin-polarised, light settings) on 4 vCPUs, summing to 3.8 min.", "Our DFT code, r²SCAN relaxation, 2 runs (6 atoms, 6 steps): 16 s (1,134 k-points) and 20 s (490 k-points) on 4 vCPUs (Intel Xeon).", "Our DFT code, r²SCAN single point with band energies (6 atoms, 539 k-points, bands at 190 k-points): 7 s on 4 vCPUs (AMD EPYC 9R45).", "Our DFT code, r²SCAN single point with density of states (6 atoms, 200 k-points, 1,600-point k-mesh for the density of states): 9 s on 4 vCPUs (Intel Xeon 6975P-C).", "Our DFT code, r²SCAN+SOC single point with density of states (6 atoms, 200 k-points, 1,600-point k-mesh for the density of states): 28 s on 16 vCPUs (Intel Xeon).", "Together these used 26 vCPU-minutes."]}}